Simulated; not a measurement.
{"material": "amorphous Si₅₈Li₂₂B₂₀ oxide", "family": "silicate glasses and oxynitrides", "design": {"base": "Si", "second": "B", "second_percent": 20, "third": "Li", "third_percent": 22, "fourth": null, "fourth_percent": 0, "nitrogen": 0}, "nominal_atomic_percent": {"B": 7.78, "Li": 8.56, "O": 61.09, "Si": 22.57}, "method": "One cell of this glass, which learned potentials quenched from the melt and DFT then relaxed. One cell's values scatter about the glass's. Springs kept the hot anions from pairing. So fast a quench leaves more disorder than a real glass has, and the composition may really crystallise or unmix. VASP then calculated the cells in r²SCAN+rVV10 at one k-point, without spin. A cell counts as relaxed if no force is over 0.15 eV/Å. A learned potential proposes how the ions follow a strain or a field, and directions in which it slides are pinned. That can leave one cell's modulus a fifth too high. The moduli are Voigt's averages, an upper bound. Neighbours are counted within 1.32 times the cation's usual distance to its three nearest anions, and their means are over the cations. The mean bond length averages each kind of bond's median. The formation energy is from the elements' crystals and molecules, whose runs had their own cutoff and k-meshes, with no correction. The electrons' responses are plain r²SCAN's. The spectrum is of independent electrons on a finer mesh, with the empty bands raised by HSE06's shift. Tauc's line is fitted where α is 30,000 to 200,000 per cm, and no gap is given where it ends well below the cells' lowest transitions. The index is at 633 nm, from ε∞ in a finite field, with that spectrum's dispersion.", "check_against_measurements": {"summary": "Against measurements on dense films and bulk glasses of oxides and oxynitrides, this method's mean error, and its root-mean-square error in a change, were: density 1% low and 5% (45 cases); Young's modulus 18% low and 21% (29 cases); index 1% high and 3% (34 cases); dielectric constant κ 3% low and 37% (76 cases); Tauc gap 13% low and 23% (31 cases, and 1 with no value). Over amorphous materials of all sorts, they were 1% high and 2% for 50 bond lengths, and 1% high and 13% for 53 coordination numbers. No formation energy or thermal conductivity was compared.", "properties": {"density": {"bar": "met", "least_change_taken_as_resolved": "12%"}, "Young's modulus": {"bar": "missed, with an error in a change of 21% (23% among films), against a bar of 11% and 64% for predicting no change", "least_change_taken_as_resolved": "26%"}, "refractive index": {"bar": "missed, with an error in a change of 4.1% among films, against a bar of 3.5% and 19% for predicting no change", "least_change_taken_as_resolved": "7%"}, "dielectric constant κ": {"bar": "missed, with an error in a change of 37% (45% among films), against a bar of 15% and 90% for predicting no change", "least_change_taken_as_resolved": "57%"}, "Tauc gap": {"bar": "missed, with an error in a change of 23%, against a bar of 9% and 39% for predicting no change", "least_change_taken_as_resolved": "26%"}, "mean bond length": {"bar": "missed, with an error in a change of 2.7% among films, against a bar of 2% and 22% for predicting no change", "least_change_taken_as_resolved": "4%"}, "mean coordination number": {"bar": "missed, with an error in a change of 13% (15% among films), against a bar of 10% and 69% for predicting no change", "least_change_taken_as_resolved": "17%"}}}, "atoms_in_the_cell": {"B": 7, "Li": 9, "O": 61, "Si": 23}, "density_g_per_cm3": 2.288, "youngs_modulus_gpa": 63.551, "mean_coordination": 3.897, "mean_bond_length_angstrom": 1.688, "formation_energy_ev_per_atom": -2.807, "static_dielectric_constant": 4.933, "refractive_index": 1.505, "tauc_gap_ev": 7.286, "bulk_modulus_gpa": 41.239, "shear_modulus_gpa": 25.56, "electronic_dielectric_constant": 2.241, "hse06_gap_between_levels_at_gamma_ev": 5.702, "failures": [], "structure_from_the_learned_potential": {"cubic_cell_side_angstrom": 10.864, "positions_angstrom": {"B": [[4.791, 10.75, 7.368], [0.633, 4.993, 6.346], [9.603, 4.189, 4.788], [5.382, 0.85, 2.413], [2.832, 5.566, 7.459], [5.983, 8.62, 6.936], [6.35, 2.827, 5.062]], "Li": [[10.849, 0.615, 3.645], [9.801, 6.655, 4.599], [5.605, 5.748, 6.414], [8.682, 9.589, 10.137], [8.569, 1.344, 5.194], [2.934, 1.742, 3.378], [6.748, 10.687, 5.263], [8.308, 0.712, 1.951], [3.139, 7.234, 5.856]], "O": [[4.232, 1.618, 1.932], [5.455, 9.87, 6.538], [8.488, 5.191, 4.611], [8.461, 10.66, 6.346], [5.037, 0.102, 3.574], [9.252, 8.181, 2.585], [1.23, 2.177, 3.536], [9.315, 10.627, 0.553], [2.087, 2.267, 8.574], [3.27, 3.159, 10.71], [0.801, 10.549, 1.823], [10.081, 8.084, 10.746], [10.458, 1.742, 7.951], [9.492, 8.529, 5.083], [9.083, 10.732, 3.552], [5.582, 6.274, 0.434], [1.536, 8.115, 1.019], [6.464, 3.596, 3.925], [9.964, 3.945, 10.565], [5.471, 3.745, 1.096], [9.339, 3.129, 5.82], [0.251, 4.197, 7.379], [8.031, 2.112, 10.313], [6.757, 1.601, 5.165], [1.215, 8.73, 3.72], [0.829, 5.975, 10.587], [4.402, 8.436, 4.448], [5.357, 1.609, 10.396], [3.215, 9.581, 2.316], [7.653, 7.857, 0.536], [4.457, 1.114, 6.897], [4.517, 3.297, 8.399], [7.423, 4.671, 10.396], [6.099, 6.182, 4.216], [3.959, 6.151, 7.11], [9.669, 6.018, 1.322], [9.793, 3.549, 3.541], [0.207, 10.501, 5.502], [5.703, 3.464, 6.165], [1.787, 8.678, 6.466], [1.349, 8.152, 9.148], [6.207, 7.696, 6.007], [7.159, 8.981, 4.111], [4.557, 10.357, 8.672], [6.628, 1.784, 8.151], [6.242, 8.414, 8.279], [8.702, 3.705, 8.31], [5.314, 8.816, 10.781], [1.414, 10.646, 8.188], [6.534, 0.862, 1.857], [10.751, 5.086, 5.199], [5.745, 7.957, 2.455], [7.327, 5.246, 2.12], [10.288, 9.042, 7.568], [0.721, 4.193, 1.727], [0.604, 0.976, 10.344], [10.288, 1.861, 1.705], [1.78, 5.731, 6.486], [6.989, 10.538, 9.684], [2.789, 10.47, 4.754], [2.56, 4.877, 8.634]], "Si": [[3.076, 3.428, 9.107], [3.937, 9.831, 3.745], [7.136, 5.03, 3.714], [4.57, 2.522, 0.601], [8.723, 9.21, 3.748], [10.642, 0.543, 0.812], [5.355, 2.408, 7.362], [5.742, 9.494, 9.395], [0.771, 7.583, 10.556], [1.016, 9.119, 7.895], [1.482, 9.585, 5.11], [8.531, 3.61, 9.909], [0.902, 1.215, 8.78], [5.96, 7.829, 4.186], [6.771, 1.306, 9.699], [6.446, 4.96, 0.79], [0.167, 2.973, 2.686], [6.038, 7.749, 0.918], [1.65, 9.226, 2.175], [9.125, 7.526, 1.114], [9.88, 3.153, 7.345], [10.746, 5.009, 0.628], [9.702, 9.747, 6.197]]}}, "structure_relaxed_by_dft": {"cubic_cell_side_angstrom": 10.85, "positions_angstrom": {"B": [[4.749, 10.738, 7.357], [0.641, 4.998, 6.335], [9.593, 4.186, 4.775], [5.384, 0.846, 2.414], [2.842, 5.582, 7.461], [5.956, 8.606, 6.926], [6.341, 2.823, 5.055]], "Li": [[10.836, 0.612, 3.632], [9.791, 6.656, 4.576], [5.608, 5.733, 6.395], [8.675, 9.567, 10.081], [8.566, 1.334, 5.178], [2.955, 1.738, 3.441], [6.729, 10.661, 5.26], [8.304, 0.707, 1.936], [3.133, 7.212, 5.819]], "O": [[4.227, 1.626, 1.952], [5.406, 9.852, 6.524], [8.471, 5.184, 4.603], [8.437, 10.637, 6.358], [5.042, 0.098, 3.577], [9.236, 8.163, 2.579], [1.232, 2.174, 3.548], [9.306, 10.606, 0.533], [2.09, 2.282, 8.562], [3.257, 3.163, 10.71], [0.8, 10.526, 1.818], [10.073, 8.071, 10.718], [10.451, 1.735, 7.937], [9.483, 8.518, 5.078], [9.074, 10.722, 3.548], [5.562, 6.267, 0.424], [1.537, 8.087, 1.026], [6.453, 3.586, 3.912], [9.959, 3.924, 10.548], [5.474, 3.737, 1.09], [9.335, 3.119, 5.805], [0.249, 4.204, 7.371], [8.014, 2.107, 10.308], [6.749, 1.597, 5.171], [1.22, 8.718, 3.718], [0.834, 5.956, 10.56], [4.383, 8.416, 4.445], [5.333, 1.599, 10.386], [3.219, 9.573, 2.311], [7.635, 7.843, 0.529], [4.429, 1.127, 6.895], [4.517, 3.309, 8.4], [7.424, 4.674, 10.381], [6.078, 6.165, 4.213], [3.971, 6.171, 7.117], [9.661, 6.009, 1.31], [9.778, 3.547, 3.526], [0.204, 10.488, 5.505], [5.693, 3.466, 6.158], [1.801, 8.669, 6.457], [1.377, 8.146, 9.141], [6.198, 7.686, 5.994], [7.148, 8.964, 4.107], [4.519, 10.344, 8.665], [6.613, 1.777, 8.146], [6.215, 8.406, 8.269], [8.69, 3.697, 8.294], [5.28, 8.807, 10.776], [1.434, 10.638, 8.17], [6.528, 0.85, 1.839], [10.745, 5.084, 5.184], [5.731, 7.947, 2.456], [7.317, 5.252, 2.114], [10.287, 9.028, 7.568], [0.732, 4.187, 1.726], [0.62, 0.976, 10.33], [10.285, 1.851, 1.707], [1.792, 5.734, 6.473], [6.964, 10.517, 9.675], [2.784, 10.473, 4.742], [2.56, 4.892, 8.635]], "Si": [[3.074, 3.441, 9.106], [3.935, 9.817, 3.744], [7.12, 5.023, 3.705], [4.557, 2.518, 0.611], [8.71, 9.196, 3.741], [10.633, 0.537, 0.803], [5.343, 2.411, 7.358], [5.708, 9.483, 9.389], [0.781, 7.565, 10.538], [1.033, 9.108, 7.887], [1.482, 9.579, 5.106], [8.522, 3.6, 9.894], [0.916, 1.217, 8.764], [5.947, 7.815, 4.186], [6.753, 1.299, 9.695], [6.437, 4.959, 0.782], [0.173, 2.967, 2.682], [6.018, 7.742, 0.916], [1.654, 9.209, 2.172], [9.114, 7.518, 1.102], [9.873, 3.146, 7.333], [10.738, 4.995, 0.622], [9.685, 9.73, 6.202]]}}, "run_times": ["melt and quench on the learned potential PET-MAD-S 1.6 (with VASP's single points, to correct its pressure), 6 runs (97 to 100 atoms): 3,934 to 5,098 s each on 4 vCPUs (Intel Xeon).", "r²SCAN+rVV10 relaxation in VASP, 6 runs (97 to 100 atoms): 182 to 364 s each on 16 vCPUs (AMD EPYC).", "r²SCAN response to a field in VASP, 4 runs (98 to 100 atoms): 695 to 961 s each on 16 vCPUs (AMD EPYC, Intel Xeon).", "r²SCAN response to a field in VASP (again, by damped steps, as the Born charges had missed their sum rule), 2 runs (98 atoms): 816 to 888 s each on 16 vCPUs (AMD EPYC, Intel Xeon).", "r²SCAN+rVV10 force constants in VASP, 4 runs (98 to 100 atoms): 299 to 426 s each on 16 vCPUs (AMD EPYC, Intel Xeon).", "r²SCAN+rVV10 elastic constants in VASP, 6 runs (97 to 100 atoms): 494 to 653 s each on 16 vCPUs (AMD EPYC, Intel Xeon).", "HSE06 levels in VASP, 4 runs (98 to 100 atoms): 50 to 108 s each on 16 vCPUs (AMD EPYC, Intel Xeon).", "r²SCAN optical spectrum in VASP, 4 runs (98 to 100 atoms): 212 to 631 s each on 16 vCPUs (AMD EPYC, Intel Xeon)."]}